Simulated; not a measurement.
{"formula": "TiMnIr2", "space_group": "P4/mmm", "property": "orbital make-up of the electronic states", "method": {"name": "r²SCAN, with Löwdin's projections of the states", "program": "our DFT code", "known_error": "In our tests on 61 crystals, our DFT code and VASP agreed within 0.05 eV on a centre and 1 point on a share nine times in ten, but another choice of orbitals often changes a share by 10 to 60% of itself, and typically moves a centre by 0.1 eV, or by 0.3 for an early metal's d and 0.7 for a metal's p."}, "notes": ["Our DFT code projects the states on free atoms' orbitals, made orthogonal by Löwdin's method, and our own script averages over energy, so counts and shares are approximate.", "A shell's centre is the mean energy of the middle 80% of its filled states, over all its element's atoms, and its marks are the means around their 10% and 90% points. Its count includes its share of the bonds, so a formally empty shell has one too.", "Energies are from the Fermi level, and states are counted down to −12 eV, or −17 for Ti 3d. A shell may have gaps between its marks, so its centre is a mean and needn't be a level. Weight in a distant band can pull a mark far out, and the centre too.", "Densities of states are of both spins, and are converged to about 5%, except beside narrow peaks and in dips. Those at the Fermi level are averaged over about 0.1 eV, so beside a steep edge they take in its tail.", "The rest of the states lies in shells that aren't named, such as most elements' outer s, or in no orbital, as between the atoms. Most metals' empty p shells aren't projected on, so their neighbours' counts and shares take in part of that weight.", "These states are calculated without spin–orbit coupling, which would split Ir 5d.", "The remaining notes are on the crystal's structure and ground state.", "r²SCAN can give a metal moments that are too large, or that the real one lacks, and can choose the wrong order."], "caution": "The crystal's structure or ground state is in some doubt; see the notes after the results.", "values": {"filled_shells": {"Ti 3d": {"electrons_per_atom": 2.8, "centre_eV": -3.01, "lower_mark_eV": -5.5, "upper_mark_eV": -0.7}, "Mn 3d": {"electrons_per_atom": 5.5, "centre_eV": -3.1, "lower_mark_eV": -5.2, "upper_mark_eV": -1.2}, "Ir 5d": {"electrons_per_atom": 8.0, "centre_eV": -3.34, "lower_mark_eV": -5.4, "upper_mark_eV": -1.2}}, "states_at_the_fermi_level_per_eV_per_atom": 0.31, "mean_states_per_eV_per_atom_in_ranges_from_the_fermi_level": {"−1.5 to 0 eV": 0.72, "−0.3 to 0 eV": 0.37, "0 to 0.3 eV": 0.3, "0 to 1.5 eV": 0.85}, "shares_at_the_fermi_level_percent": {"Ir 5d": 41, "Ti 3d": 21, "Mn 3d": 19, "the rest": 20}, "states_at_the_fermi_level_per_eV_per_atom_of_its_element": {"Ti 3d": 0.25, "Mn 3d": 0.23, "Ir 5d": 0.25}}, "structure": {"cell": {"a": 4.059, "c": 3.473}, "sites": [["Ti", "1a", 0, 0, 0], ["Mn", "1c", 0.5, 0.5, 0], ["Ir", "2e", 0, 0.5, 0.5]], "relaxed_in": "r²SCAN", "starting_structure": "a calculated one from the Open Quantum Materials Database"}, "ground_state": {"method": "r²SCAN", "program": "our DFT code", "energy_above_hull_meV_per_atom": 0, "magnetic_order": "antiferromagnetic"}, "notes_on_the_results": {"notes": ["Within 1.5 eV of the Fermi level the density of states, per eV and atom and averaged over about 0.1 eV, is highest (1.50) at the upper end of that range. Within 1.5 eV of the Fermi level it is lowest (0.30) at +0.10 eV.", "The remaining notes are on the crystal's structure and ground state.", "In its magnetic order, a distortion strains the crystal by up to 0.2%, which is averaged out in the structure that is given."]}, "run_times": {"this_property": ["Our DFT code, r²SCAN single point with density of states (8 atoms, 450 k-points, 2,432-point k-mesh for the density of states, spin-polarised): 28 s on 16 vCPUs (AMD EPYC)."]}}